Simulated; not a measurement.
{"formula": "Sr2FeGa3", "space_group": "P6_3/mmc", "property": "plasma frequency and Fermi velocity", "method": {"name": "r²SCAN", "program": "The DFT code and BoltzTraP2 26.3.1", "known_error": "In our tests on 28 metals, its plasma frequencies missed the measured ones by 13% in the median and were mostly too high, most of all in the magnets Fe and FeSn, at 1.7 and 2.6 times the measured."}, "notes": ["BoltzTraP2 interpolated the bands from 748 irreducible k-points. The sums over the Fermi surface are at 300 K, without spin–orbit coupling. The plasma frequency is Drude's, unscreened. All electrons are taken to have one mean free path λ, which isn't calculated. Correlations that make electrons heavier are left out.", "These are the figures of the magnetic order that is given, and can change much with that order.", "The remaining notes are on the crystal's structure and ground state.", "r²SCAN puts the magnetic metals Cr, Fe and Co too low in energy beside many of their compounds, so one that has been made can seem unstable, most of all where that element is among its competing phases.", "r²SCAN can give a metal moments that are too large, or that the real one lacks, and can choose the wrong order."], "caution": "The crystal's structure or ground state is in some doubt; see the notes after the results.", "structure": {"cell": {"a": 6.092, "c": 8.421}, "sites": [["Sr", "4f", "1/3", "2/3", 0.0479], ["Fe", "2a", 0, 0, 0], ["Ga", "6h", 0.8549, 0.7098, 0.25]], "relaxed_in": "r²SCAN", "starting_structure": "a guess, made by putting other elements into a known structure and scaling its cell"}, "values": {"plasma_frequency_eV": 2.2, "rms_fermi_velocity_1e5_m_per_s": 3.6, "resistivity_times_mean_free_path_1e-16_ohm_m2": 38.9, "lowest_plasma_frequency_eV": 1.77, "highest_plasma_frequency_eV": 2.87, "resistivity_times_mean_free_path_along_best_axis_1e-16_ohm_m2": 22.4, "resistivity_times_mean_free_path_along_worst_axis_1e-16_ohm_m2": 61.5}, "ground_state": {"method": "r²SCAN", "program": "dft", "energy_above_hull_meV_per_atom": 192, "magnetic_order": "antiferromagnetic", "kind_of_order_is_decided_in_this_method": false}, "notes_on_the_results": {"notes": ["The plasma frequency is 1.77 eV in the ab plane and 2.87 along c, with a root mean square of 2.20. On their own k-mesh, these sums have 0.32 states per eV and atom at the Fermi level.", "The resistivity times λ is 61.5 × 10⁻¹⁶ Ω m² in the ab plane and 22.4 along c, with a harmonic mean of 38.9.", "The remaining notes are on the crystal's structure and ground state.", "The magnetic order is undecided, since the lowest states are too close to rank with confidence."]}, "run_times": {"this_property": ["r²SCAN single point with band energies, 7 runs (12 atoms, 384 k-points, spin-polarised): from 27 s (bands at 110 k-points) to 61 s (bands at 748 k-points) on 16 vCPUs (AMD EPYC), summing to 4.9 min.", "BoltzTraP2, band interpolation and Boltzmann transport, 4 runs (12 atoms, 14 bands): from 6 s (110 irreducible k-points) to 12 s (748 irreducible k-points) on 4 vCPUs (AMD EPYC), summing to 33 s.", "Together these used 81 vCPU-minutes."]}}